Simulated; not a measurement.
{"title": "the first reaction of Br₂ near the Ge–Ge chain bond of (*Ge)(*GeH)₂GeBr, on Ge(110), with one H on each top Ge atom", "sort": "an etchant's first reaction at a bond", "process": "chemical etching, by neutral molecules or atoms in a vacuum, with no ions, light or solvent", "equation": "the surface + Br₂(g) → Br (held as an anion, with a Bader charge of -0.6, near the surface but with no covalent bond to it) + Br (on the site's own Ge49 and its neighbour Ge55), with the surface's Ge49–Ge55 (the named bond) parted", "notation": "A star marks an atom that is bound to the rest of the solid, a dot a dangling bond, and (g) one molecule or atom in the gas.", "surface": "Ge(110), with one H on each top Ge atom. On the reacting Ge atom, Br took the place of H.", "molecules": ["Br₂, bromine"], "method": {"slab": "The slab was cut from the bulk crystal, with 5 atomic layers and an H-capped back. The lowest layer and its H are held. For this record DFT relaxed all but the 24 held atoms of the slab's 84 (Ge₆₀H₂₃Br), in a periodic cell of 12.00 by 11.31 Å at 90° (1.36 nm²) that is 27.5 Å high.", "dft": "Plane-wave PAW DFT, with a cutoff of 510 eV (around which the plane waves fade out), a 2×2 mesh of k-points shifted from Γ by 0.5 and 0.5 of a step, Gaussian smearing of 0.01 eV and a dipole correction. Each gas is one molecule in a box, at the same cutoff. Structures were converged on r²SCAN+rVV10's own forces, to 0.03 eV/Å unless a doubt says otherwise, by our optimiser, in which a learned potential only chooses the next point. Each energy is then a single point with a search for lower electronic states, magnetic ones included. The values in HSE06-D3(BJ), rev-vdW-DF2 and RPBE are such single points on r²SCAN+rVV10's structures, and not those methods' own minima or saddles. RPBE has no dispersion term, so can put a state that dispersion binds, as it does a large adsorbed molecule, far too high.", "search": "Paths were searched with the potential PET-MAD (PET-MAD-S 1.6, learned from r²SCAN without spin), with D3(BJ) added. From 5 choices of reacting atoms it relaxed 112 poses with the bonds half made, tried to climb from 18 of them to saddles, and drove the bonds from 26 other starts, and found 5 paths, repeats included. The choices were of these sorts: end on; side on. 3 of the lowest paths were then tried in DFT. The record gives one that runs downhill from the gas if there is one, and otherwise the lowest, preferring those without side reactions. Each saddle has a negative curvature in DFT, and was followed down on both sides. A lower path, or another reaction altogether, may exist. Any barrier between the gas and the path's start wasn't searched for in DFT. Beside those counts, a second search from 33 new starts, with another learned potential, offered DFT two further paths. The path that is given came from it. Paths that begin after some other reaction were refused. That was so for 1 of the first search's tries, so another reaction may come first.", "clusters": "A value “on a cluster” is the slab's in HSE06-D3(BJ), plus the named method's less HSE06-D3(BJ)'s on H13Br3Ge6, which is cut from each structure around the reacting atoms, with H on its 10 cut bonds. A gas is its own cluster. Those runs are the DFT code's, all-electron and scalar-relativistic, with the functionals in x2c-TZVPPall with added diffuse functions, and with no counterpoise correction. Whatever the cluster leaves out, such as most of a molecule's binding by dispersion, stays the hybrid's. As a test of the cut, the change from r²SCAN+rVV10 to HSE06-D3(BJ) in the barrier differs by 0.02 eV between cluster and slab, or 2% of that value.", "zero_point_terms": "They are harmonic, from the vibrations of 9 atoms at and around the reacting bonds, with all the others held.", "warnings": "The optimiser's points go through the program's interface for dynamics, which can warn of a trajectory's energy whenever the search jumps to an unrelated structure. A real change of electronic state at a given structure shows against its single point, and is then listed as a doubt."}, "known_errors": ["Where 17 saddles from the same search were set against experiments, mostly for small molecules on silicon and metals, r²SCAN+rVV10's energy from the gas was off by 0.38 eV on average (70% of their mean size), and too low in 16. Against seven measured activation energies of eliminations from silanes, halodisilanes and germanes in the gas, r²SCAN+rVV10 with zero-point terms was off by 0.18 eV on average (8%), and missed our mark on the changes between like reactions (0.28 eV off, or about 100% of their mean size). On those molecules ωB97M-V (7%) and CCSD(T) (5%) met our marks. The highest step of one atom's removal didn't predict the measured activation energies of eight whole etches of Si and SiO₂, and missed our mark. Three of those, all by halogens or their atoms, had a stage for which no path to a stable product was found, and the other five were off by 0.8 eV on average (about 80%).", "In a random 44 steps with a whole barrier, a harder search from another seed moved that by a mean 0.04 eV (3%), and lowered no highest saddle by over 0.05 eV, but in two it found only a barrier 0.3 or 0.5 eV (5 or 48%) higher. Of eight with a partial or stray path, it lowered one by 1.05 eV (75% of those barriers' mean). Of 11 with no barrier, it gave a saddle in one. ", "Energies are electronic ones, extrapolated to no smearing, with no zero-point, thermal or entropy terms and no spin–orbit coupling. They hold for this slab and coverage, and the slab's size wasn't varied for this case.", "Only this bond was searched, so the etchant may react more easily at another. "], "doubts": ["Some of these results are doubtful; see the notes after them."], "reacting_bonds": {"mechanism_searched": "A search for the cleavage of just this bond found no path from the whole etchant and surface. So this one asked only for one Br–Br bond's parting beside it, and the equation tells what followed.", "how_the_search_began": "end on", "bonds_to_break": ["Br85–Br86"], "pairs_that_the_search_drew_together": ["Ge49–Br85"]}, "outcome": "One saddle was found on the path.", "values": [{"quantity": "barrier"}, {"quantity": "saddle's energy from the gas"}, {"quantity": "reverse barrier"}, {"quantity": "largest rise"}, {"quantity": "adsorption energy", "definition": "The energy of the adsorbed complex less that of the reactants apart. It's negative where the gas binds, before it reacts. Only places near the reacting sites were searched.", "eV": {"r²SCAN+rVV10": -0.39, "HSE06-D3(BJ)": -0.42, "rev-vdW-DF2": -0.41, "RPBE": -0.03, "ωB97M-V on a cluster": -0.3}, "agreement": "The slab's 3 methods with dispersion agree on the sign, and span 0.03 eV, or 8% of r²SCAN+rVV10's value.", "zero_point_term_to_add_eV": {"r²SCAN+rVV10": 0.01}}, {"quantity": "reaction energy", "definition": "The energy of the path's end less that of the reactants apart. It's negative where the step releases energy. The product is the minimum in which this path ends, and may not be the lowest.", "eV": {"r²SCAN+rVV10": 0.17, "HSE06-D3(BJ)": 0.23, "rev-vdW-DF2": 0.19, "RPBE": 1.02, "ωB97M-V on a cluster": 0.59}, "agreement": "The slab's 3 methods with dispersion agree on the sign, and span 0.06 eV, or 35% of r²SCAN+rVV10's value. RPBE, without dispersion, has the same sign as r²SCAN+rVV10.", "zero_point_term_to_add_eV": {"r²SCAN+rVV10": 0.02}}], "states": {"about": "All of these are r²SCAN+rVV10's, unless a key names another method. An atom's number is its place in the cell, and a bonded neighbour is any atom within about 1.3 times the sum of the covalent radii, which at a saddle can be a mere contact. Energies count from the surface before the step, with any arriving gas far away. An imaginary wavenumber is from DFT's curvature along a direction that the optimiser's model gave, so its size is a lower limit. Stiff vibrations are the harmonic ones above 1300 cm⁻¹, of the atoms around the reacting bonds alone. Bader's charges are left out where their basins were doubtful, and on a slab with covalent bonds between like atoms, where their signs can mislead. Löwdin's are on another scale, and are too positive by the electrons that their orbitals miss, as their mean shows. A slab's gap and edges are those of the whole thin slab at its k-points, surface states and underside included, so they aren't the material's own. Those points omit Γ, so they can overstate even the slab's gap, and serve only to compare states. Where a molecule has no bound empty level, its LUMO is a state of its box. The dipole is the whole cell's, and is positive where its positive end is on top.", "in_order": [{"state": "the surface before the step", "is": "a minimum", "stiff_vibrations_per_cm": [2051, 2053], "bonded_neighbours_Å": {"Ge49": "Br84 2.36, Ge57 2.43, Ge55 2.43, Ge45 2.44"}, "loewdin_charges_e": {"Ge49": 0.24, "mean of all atoms": 0.03}, "gap_eV": {"r²SCAN+rVV10": 2.11, "HSE06-D3(BJ)": 2.47}, "band_edges_from_the_vacuum_eV": {"r²SCAN+rVV10": {"highest_filled": -5.2, "lowest_empty": -3.09}, "HSE06-D3(BJ)": {"highest_filled": -5.37, "lowest_empty": -2.9}}, "dipole_e_Å": -0.17}, {"state": "the arriving gas", "is": "a molecule of Br₂", "lengths_Å": {"Br85–Br86": 2.29}, "bonded_neighbours_Å": {"Br85": "Br86 2.29", "Br86": "Br85 2.29"}, "loewdin_charges_e": {"Br85": 0.03, "Br86": 0.03, "mean of all atoms": 0.03}, "homo_lumo_gap_eV": {"r²SCAN+rVV10": 2.65, "HSE06-D3(BJ)": 3.71}}, {"state": "the adsorbed complex", "is": "a minimum off the path, the lowest that was found with the gas whole, which may lie at another site", "energy_eV": -0.39, "lengths_Å": {"Br85–Br86": 2.34, "Br85–Br84": 2.98, "Br85–Ge49": 3.74}, "stiff_vibrations_per_cm": [2073, 2078], "bonded_neighbours_Å": {"Ge49": "Br84 2.40, Ge57 2.44, Ge55 2.44, Ge45 2.45", "Br84": "Ge49 2.40", "Br85": "Br86 2.34", "Br86": "Br85 2.34"}, "loewdin_charges_e": {"Ge49": 0.23, "Br84": -0.16, "Br85": 0.01, "Br86": -0.08, "mean of all atoms": 0.03}, "gap_eV": {"r²SCAN+rVV10": 1.4, "HSE06-D3(BJ)": 1.95}, "dipole_e_Å": -0.42}, {"state": "the path's start", "is": "a minimum", "energy_eV": -0.33, "lengths_Å": {"Br85–Br86": 2.37, "Ge49–Br85": 3.95}}, {"state": "the saddle", "is": "a saddle", "lengths_Å": {"Br85–Br86": 2.63, "Ge49–Br85": 2.72}, "imaginary_wavenumber_per_cm": 24, "stiff_vibrations_per_cm": [2018, 2070], "bonded_neighbours_Å": {"Ge49": "Br84 2.35, Br85 2.72, Ge57 2.44, Ge45 2.54, Ge55 2.99", "Br85": "Ge55 2.51, Ge49 2.72, Br86 2.63", "Br86": "Br85 2.63"}, "loewdin_charges_e": {"Ge49": 0.26, "Br85": 0.1, "Br86": -0.35, "mean of all atoms": 0.03}, "gap_eV": {"r²SCAN+rVV10": 1.14, "HSE06-D3(BJ)": 1.48}, "dipole_e_Å": -0.88, "other_bonds_since_the_reactants": "Ge55–Br85 formed"}, {"state": "the path's end", "is": "a minimum", "energy_eV": 0.17, "lengths_Å": {"Br85–Br86": 2.98, "Ge49–Br85": 2.56}, "stiff_vibrations_per_cm": [2067, 2096], "bonded_neighbours_Å": {"Ge49": "Br84 2.34, Br85 2.56, Ge57 2.42, Ge45 2.52", "Br85": "Ge55 2.39, Ge49 2.56", "Br86": "none"}, "loewdin_charges_e": {"Ge49": 0.27, "Br85": 0.14, "Br86": -0.55, "mean of all atoms": 0.03}, "gap_eV": {"r²SCAN+rVV10": 1.47, "HSE06-D3(BJ)": 1.83}, "dipole_e_Å": -0.93, "other_bonds_since_the_reactants": "Ge55–Br85 formed, and Ge49–Ge55 parted"}]}, "structures": {"about": "Positions in Å of the reacting groups and the atoms that hold them, with the vacuum along +z. The minima and saddles are r²SCAN+rVV10's. The slab is periodic in its plane, so two bonded atoms may be printed a cell apart.", "the path's start": "Ge45 6.00 -0.02 13.22; Ge49 6.01 1.49 15.14; Ge55 3.95 2.79 15.13; Ge57 8.03 2.85 15.20; Br84 6.00 0.18 17.09; Br85 5.06 3.99 18.05; Br86 6.39 4.56 19.93", "the saddle": "Ge45 5.94 0.04 13.27; Ge49 6.09 1.52 15.32; Ge55 3.56 3.11 15.25; Ge57 8.13 2.85 15.19; Br84 6.29 -0.09 17.01; Br85 5.21 3.36 17.12; Br86 5.60 5.00 19.15", "the path's end": "Ge45 5.95 -0.01 13.28; Ge49 6.25 1.38 15.37; Ge55 3.32 3.29 15.21; Ge57 8.17 2.84 15.18; Br84 6.55 -0.12 17.13; Br85 5.06 3.10 16.84; Br86 3.93 5.50 18.19"}, "notes_on_the_results": {"doubts": ["By the path's end, Ge49–Ge55 parted too. The search didn't ask for that, and the energies include it.", "Another proposed path, which might be lower, came to nothing in DFT. It reacted in another way first."]}, "run_times": ["r²SCAN+rVV10 relaxation, with the learned potential PET-MAD choosing the steps, 10 runs (84 to 86 atoms): 60 to 187 s each on 16 vCPUs (AMD EPYC, AMD EPYC 9755, Intel Xeon).", "r²SCAN+rVV10 single point, with a search for lower electronic states, 13 runs (84 to 86 atoms): 129 to 537 s each on 16 vCPUs (AMD EPYC, AMD EPYC 9755, Intel Xeon, Intel Xeon 6975P-C).", "search for the step's paths with the learned potential PET-MAD and D3(BJ), 2 runs (86 atoms): 1,886 to 3,871 s each on 16 vCPUs (AMD EPYC).", "starts for a second search with the learned potential PET-MAD and D3(BJ), 2 runs (86 atoms): 220 to 278 s each on 8 vCPUs (AMD EPYC).", "searches for saddles and their ends with a learned potential, and not DFT, 2 runs (86 atoms): 44 to 167 s each on one shared H100.", "search for the lowest product with the learned potential PET-MAD and D3(BJ) (86 atoms): 194 s on 16 vCPUs (Intel Xeon).", "r²SCAN+rVV10 relaxation of a molecule in the DFT code, with the learned potential PET-MAD choosing the steps (2 atoms): 9 s on 8 vCPUs (AMD EPYC).", "r²SCAN+rVV10 single point of a molecule in the DFT code, with a search for lower electronic states (2 atoms): 12 s on 8 vCPUs (AMD EPYC).", "rev-vdW-DF2 single point of a molecule in the DFT code, with a search for lower electronic states (2 atoms): 9 s on 8 vCPUs (AMD EPYC).", "RPBE single point of a molecule in the DFT code, with a search for lower electronic states (2 atoms): 5 s on 8 vCPUs (AMD EPYC).", "HSE06-D3(BJ) single point of a molecule in the DFT code, with a search for lower electronic states (2 atoms): 8 s on 8 vCPUs (AMD EPYC).", "rev-vdW-DF2 single point, with a search for lower electronic states, 4 runs (84 to 86 atoms): 90 to 244 s each on 16 vCPUs (AMD EPYC, AMD EPYC 9755, Intel Xeon).", "RPBE single point, with a search for lower electronic states, 4 runs (84 to 86 atoms): 77 to 202 s each on 16 vCPUs (AMD EPYC 9755, Intel Xeon).", "HSE06-D3(BJ) single point, with a search for lower electronic states, 4 runs (84 to 86 atoms): 21 to 28 s each on one H100.", "r²SCAN+rVV10 force constants by finite differences in the DFT code, 6 runs (84 to 86 atoms): 800 to 1,210 s each on 16 vCPUs (AMD EPYC, Intel Xeon, Intel Xeon 6975P-C).", "r²SCAN+rVV10 force constants by finite differences in the DFT code (2 atoms): 21 s on 8 vCPUs (AMD EPYC).", "single points on a second search's paths with the learned potential PET-MAD and D3(BJ) (86 atoms): 51 s on 4 vCPUs (Intel Xeon).", "r²SCAN+rVV10 search for saddles and their ends in the DFT code, with the learned potential PET-MAD choosing the steps (86 atoms): 2,685 s on 16 vCPUs (Intel Xeon).", "rev-vdW-DF2 single points on 3 structures in the DFT code, with a search for lower electronic states (86 atoms): 351 s on 16 vCPUs (AMD EPYC).", "RPBE single points on 3 structures in the DFT code, with a search for lower electronic states (86 atoms): 262 s on 16 vCPUs (AMD EPYC).", "HSE06-D3(BJ) single points on 3 structures in the DFT code, with a search for lower electronic states (86 atoms): 93 s on one H100.", "single points of a molecule or a capped cluster in HSE06-D3(BJ), ωB97M-V, r²SCAN+rVV10, in a triple-zeta basis, in the DFT code, 5 runs (2 to 22 atoms): 4 to 86 s each on 8 vCPUs (AMD EPYC, Intel Xeon).", "search for open lines to the bond with the learned potential PET-MAD and D3(BJ) (86 atoms): 539 s on 16 vCPUs (AMD EPYC).", "search for an intact product with the learned potential PET-MAD and D3(BJ) (86 atoms): 502 s on 16 vCPUs (AMD EPYC).", "ωB97M-V single point, with a search for lower electronic states (86 atoms): 58 s on one H100."]}